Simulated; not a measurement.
{"formula": "Sr6Bi2Ga12O27", "space_group": "R3", "property": "band gap under pressure", "method": {"name": "r²SCAN, from cells of slightly less and more volume with the shape and atoms relaxed, at 0 K", "program": "dft", "known_error": "In our tests of r²SCAN on nine mostly stiff crystals without moments, the gap's dE/d ln V was on average 1.0 eV from the measured one and its dE/dP 7 meV per GPa, though a soft crystal's error per GPa can be many times that."}, "notes": ["The slopes leave out spin–orbit coupling, which can change them.", "The remaining notes are on the crystal's structure and ground state.", "With spin–orbit coupling a gap in r²SCAN is usually too narrow, so it needn't be nearer the real one than the gap without."], "caution": "The crystal's structure or ground state is in some doubt; see the notes after the results.", "values": {"gap_slope_with_pressure_meV_per_GPa": 19.9, "gap_slope_with_log_volume_eV": -1.63, "least_direct_gap_slope_with_log_volume_eV": -1.52, "hydrostatic_bulk_modulus_GPa": 82.3}, "structure": {"cell": {"a": 18.149, "c": 7.254}, "sites": [["Sr", "9b", 0.0837, 0.5226, 0], ["Sr", "9b", 0.1943, 0.7768, 0.816], ["Bi", "3a", 0, 0, 0.0135], ["Bi", "3a", 0, 0, 0.4271], ["Ga", "9b", 0.0218, 0.2821, 0.9594], ["Ga", "9b", 0.072, 0.6874, 0.1804], ["Ga", "9b", 0.0751, 0.875, 0.7829], ["Ga", "9b", 0.1948, 0.0745, 0.7008], ["O", "9b", 0, 0.088, 0.2238], ["O", "9b", 0.0152, 0.7395, 0.2696], ["O", "9b", 0.0329, 0.1494, 0.6213], ["O", "9b", 0.0494, 0.5909, 0.3052], ["O", "9b", 0.0685, 0.3901, 0.8704], ["O", "9b", 0.0741, 0.5172, 0.6346], ["O", "9b", 0.1278, 0.3862, 0.5053], ["O", "9b", 0.1498, 0.1196, 0.8705], ["O", "9b", 0.187, 0.7656, 0.1739]], "relaxed_in": "r²SCAN", "starting_structure": "a guess, made by putting other elements into another crystal's structure, and relaxing or resizing it with learned potentials"}, "ground_state": {"method": "r²SCAN", "program": "dft", "energy_above_hull_meV_per_atom": 0, "band_gap_eV": 3.62, "band_gap_with_spin_orbit_eV": 3.35, "magnetic_order": "none"}, "notes_on_the_results": {"notes": ["With 2% less and more volume (steps of 0.02 in ln V), and the shape and atoms relaxed, the pressure changes by +1.73 and −1.56 GPa, which is a bulk modulus of 82.3 GPa. Each 1% of volume changes a by 0.34% and c by 0.31%.", "The r²SCAN gap changes by +30 meV when squeezed and by −35 meV when stretched, so dE/d ln V is −1.63 eV and dE/dP is 19.9 meV per GPa.", "The least direct gap changes by +28 meV when squeezed and by −33 meV when stretched, so its dE/d ln V is −1.52 eV and its dE/dP is 18.5 meV per GPa.", "The remaining notes are on the crystal's structure and ground state.", "The ground state's band edges weren't searched for again with spin–orbit coupling, so its gap with that may be too wide.", "Without spin–orbit coupling, a wide gap in r²SCAN of an oxide of Bi is typically within about 10% of the measured edge of absorption."]}, "run_times": {"this_property": ["r²SCAN relaxation in a fixed cell, 5 runs (47 atoms, 56 k-points): from 47 s (3 steps) to 1.8 min (6 steps) on 16 vCPUs, summing to 6.1 min.", "r²SCAN single point with band energies, 3 runs (47 atoms, 16 k-points, bands at 12 k-points): 12 to 32 s each on 16 vCPUs, summing to 58 s.", "Together these used 1.9 vCPU-hours."]}}